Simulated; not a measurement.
{"formula": "Ca2La4Ti5O18", "space_group": "R-3m", "property": "spin–orbit splittings at the band edges", "method": {"name": "r²SCAN with spin–orbit coupling", "program": "dft", "known_error": "In our tests on 11 semiconductors with no atom heavier than tellurium, r²SCAN's split-off energies were typically 5% under the measured ones (in Carrier and Wei, arXiv:cond-mat/0403409), while its gaps are usually too narrow, and its spin splittings have had only one test against measurement (Sakano et al., arXiv:1205.3005)."}, "notes": ["The bands, and so the gap, were made self-consistent with spin–orbit coupling, with no atom moved.", "The crystal has an inversion, which with time reversal keeps every level twofold, so no band's spins are split.", "The remaining notes are on the crystal's structure and ground state.", "The gap in r²SCAN is typically 20 to 30% too narrow, by our tests."], "caution": "Some of these results are doubtful; see the notes after them.", "values": {"r²SCAN_gap_without_the_coupling_eV": 2.8, "r²SCAN_gap_with_the_coupling_eV": 2.79, "valence_top_at": "Γ", "conduction_bottom_at": "Γ", "valence_spin_splitting_meV": 0, "valence_spin_splitting_coefficient_α_eV_Å": 0, "conduction_spin_splitting_meV": 0, "conduction_spin_splitting_coefficient_α_eV_Å": 0}, "structure": {"cell": {"a": 5.491, "c": 39.697}, "sites": [["Ca", "6c", 0, 0, 0.3635], ["La", "6c", 0, 0, 0.0872], ["La", "6c", 0, 0, 0.1881], ["Ti", "3a", 0, 0, 0], ["Ti", "6c", 0, 0, 0.2775], ["Ti", "6c", 0, 0, 0.4498], ["O", "18h", 0.1606, 0.8394, 0.1379], ["O", "18h", 0.1665, 0.8335, 0.4169], ["O", "18h", 0.1656, 0.8344, 0.9718]], "relaxed_in": "r²SCAN", "starting_structure": "a calculated one from the Materials Project"}, "ground_state": {"method": "r²SCAN", "program": "dft", "energy_above_hull_meV_per_atom": 54, "magnetic_order": "none"}, "notes_on_the_results": {"notes": ["Without the coupling, the conduction edge at Γ has three levels within 32 meV. With it, the second pair of levels there lies 26 meV higher than the first, and the third 51 meV higher. The closest fit to one threefold level has a split-off energy of 31 meV, with the reverse of the coupling's sign in p orbitals. That doesn't count as a value, since they may be unrelated f levels of La.", "Without the coupling, the valence edge isn't a threefold level that lies clear of the other bands, so it gets no split-off energy."]}, "run_times": {"this_property": ["r²SCAN+SOC single point with band energies (29 atoms, 49 k-points, with a search for the band edges over many further k-points): 29 s on 16 vCPUs (AMD EPYC)."]}}